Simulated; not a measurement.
{"reaction": "[NiF₄(H₂O)₂]⁻ + e⁻ ⇌ [NiF₄(H₂O)₂]²⁻", "what": "Reduction of Ni(III) with 4 × fluoride, at a net charge of −1, to Ni(II), with no proton", "ligand": {"name": "fluoride", "as_a_neutral_molecule": "HF", "SMILES_without_its_movable_protons,_and_with_its_donors_numbered": "[F-:1]"}, "about": "An equilibrium in water at 25 °C and infinite dilution, of the sort that decides what wet etches, cleans and polishes dissolve and keep in solution. A complex here has one central atom, and is given in its lowest form found, with whatever number of bound waters that has. Ions and ligands are crossed to fill series, so many of these species would really precipitate, polymerise or react further, or form too slowly to be seen, and none of that is considered.", "series": ["Reduction of M(III) with 4 × fluoride, at a net charge of −1, to M(II), with no proton", "Reduction of Ni(III) with 4 × L, at a net charge of −1, to Ni(II), with no proton", "Reduction of Ni(III) with n × fluoride, at a net charge of +3 − n, to Ni(II), with no proton", "Reduction of Ni(III) with 4 × fluoride, at a net charge of q, to Ni(II), with no proton"], "method": {"solvent": "There are two models of the water, both inside a continuum. The fuller one gives each solute 12 explicit outer waters, beyond any that are bound to its centre. The other has no outer waters. The continuum has no hydrogen bonds, and hydrates small or highly charged ions too weakly, so without outer waters a reaction that neutralises charge is often too favourable by many powers of ten.", "structures": "The learned potential OrbMol-v2, with a cheap continuum and corrections from DFT, searched the number of bound waters, the donors, the protons' places, the shape and the conformation. The lowest forms were then relaxed in B3LYP-D4 by PySCF, in C-PCM water with SMD's radii, with def2-SVP on H to F, def2-TZVP on heavier atoms (less the main groups' f functions), and diffuse functions on N, chalcogens and halogens. They were ranked by their free energy in ωB97M-V, the main method, less 8 kJ/mol for each bound water, which is our estimate of its gain from outer waters. The lowest was given outer waters, as were any close second and any likely form with one or two more bound waters, which may last only among outer ones. The lowest of those was then taken, by that method and the potential's vibrations, or by DFT's own where those were in doubt. It's used in every method. The model with no outer waters uses the form from which that cluster was begun, which needn't be its own lowest. Except under its clusters, a species is described below as it is with no outer waters.", "outer_waters": "The learned potential searched about 250 arrangements of the outer waters on that form, and B3LYP-D4 relaxed the whole of the likeliest cluster in which the solute keeps its protons and ligands. Its vibrations are from one-sided differences of DFT's forces, less the potential's estimate of their anharmonic error. A solute X has the chemical potential of X(H₂O)₁₂, less that of (H₂O)₁₂ at a twelfth of the liquid's concentration. One minimum so stands for the liquid's many arrangements. Bound waters may come off as it relaxes, which leaves more than 12 outer ones, and those further ones are subtracted at water's own chemical potential. The solute's conformation isn't searched again among the waters, so it may keep an inner hydrogen bond that they would really open. A free ligand, or an ion with only water's ligands, usually has the mean of two or three independent searches. Any CCSD(T) value with outer waters is ωB97M-V's, plus what CCSD(T) changes in the reaction without them, in which each proton is for this counted as H₃O⁺ less H₂O. There is none if a species has another form among the waters.", "free_energies": "All methods share the terms for nuclear motion: a rigid rotor with B3LYP-D4's unscaled harmonic vibrations, from differences of its forces, with Grimme's free-rotor entropy for modes under about 100 cm⁻¹. Small imaginary wavenumbers, which waters' nearly free turns often give, count as real. The terms include the spin's multiplicity and the symmetry number, which for a complex and its clusters is that of its donors on the nearest ideal polyhedron, halved if it's chiral and its ligand isn't. A linear complex has the whole molecule's, if that is larger. Other forms, conformers and orbital degeneracy aren't counted. Solutes are at 1 mol/L, and water is the pure liquid.", "stand_ins": "So it searched again, with a closed-shell element standing in for the centre, for the forms and outer waters of [NiF₄(H₂O)₂]⁻, and for the forms and outer waters of [NiF₄(H₂O)₂]²⁻. DFT relaxed both results with the real element, and the second was taken if it was clearly lower or a new form.", "energies": "Final energies are single points by PySCF, in the def2-TZVPD basis with density fitting, in SMD's continuum of water at 25 °C, with SMD18's radii for Br and I and at least 2 Å for each metal. Elements past Kr have def2's scalar-relativistic core potentials, and there is no other relativity, no spin–orbit coupling and no counterpoise correction. The second continuum is C-PCM, with 1.2 times the van der Waals radii (1.32 Å for H, and at least 2.4 Å for metals) and no surface tensions. The values in a vacuum are on the same structures. There most ions with two or more negative charges don't bind their last electrons, which only the basis holds in. ωB97M-V was repeated in def2-QZVPPD, as a check of the basis. Psi4 repeated ωB97M-V as a second code, with PCMSolver's IEF-PCM on the same spheres, in the median of five tilings. It began from PySCF's orbitals in a small basis, and took from PySCF SMD's surface tensions and any core potentials' integrals. Open shells are unrestricted. Several fillings of the centre's open shell were tried where its levels lie close. ", "water": "With outer waters, a water molecule's chemical potential is the step from (H₂O)₁₂ to (H₂O)₁₃, by the means of about 16 searches of each. Without them, it's that of one molecule in the continuum, at 55.34 mol/L.", "protons": "With outer waters, the proton's chemical potential is calculated, as the step from (H₂O)₁₂ to H⁺(H₂O)₁₂. Without them it isn't calculated: its hydration free energy is −1112.5 kJ/mol, which Tissandier and colleagues derived from measurements (as given by Kelly, Cramer and Truhlar, J. Phys. Chem. B 111, 408).", "electrons": "The electron is at the standard hydrogen electrode, with H₂ gas at 1 bar calculated in the same method.", "properties": "Charges, spins and Wiberg's bond orders are of ωB97M-V's orbitals in SMD, in intrinsic atomic orbitals that are built on the free atoms' Hartree–Fock orbitals. The frontier levels are that calculation's too, where the lowest empty one is often a diffuse state, and the dipole is about the centre of mass.", "tests": "Of 464 species that were searched again with twice the starts, 13 came out over 14 kJ/mol lower with outer waters, which is 2.5 powers of ten in a constant, and 13 as much higher. The largest fall was 25 kJ/mol. Of 925 searches of outer waters on ions that had several, 1 ended over 25 kJ/mol above their middle one, or the lower of two. Such a stray is left out, but wouldn't be noticed in a complex with a ligand, which nearly always has only one. In 189 reactions with no outer waters, ωB97M-V/def2-QZVPPD was 2.9 kJ/mol from the main method on average (4.2% of their free energies' mean size). In 189 reactions with no outer waters, ωB97M-V by Psi4 was 0.9 kJ/mol from the main method on average (1.3% of their free energies' mean size).", "runs": "The runs below include those on rival forms, whose warnings needn't apply to the forms that are used."}, "results": [{"model": "with 12 outer waters", "equation": "[NiF₄(H₂O)₂]⁻ + e⁻ ⇌ [NiF₄(H₂O)₂]²⁻", "known_error": "Against 76 potentials that were measured, or follow from measured constants, ωB97M-V's values with 12 outer waters were 0.20 V off on average (34% of their mean size), with a mean error of +0.12. The other methods' average misses were: PBE0-D3(BJ) 0.19, r²SCAN-D4 0.31, CCSD(T) 0.08 (on 12). Between like-charged cases that differ only in the ion or the ligand, the 104 changes were off by 35% of their measured mean size, and 96% of the 83 of 0.2 V or more had the right sign. Within one oxidation state, the 46 changes were off by 14% of their measured mean size, and 100% of the 35 of 0.2 V or more had the right sign. The check of ωB97M-V, whose marks were 0.3 V, 50% and 85%, was passed. For the 4 with this case's charges, the mean error was +0.44. Too few have this ion or this ligand to give an error for those.", "scatter": "Independent searches of one solute's outer waters scatter by about 6 kJ/mol, which here is a standard deviation of about 0.08 in the value.", "standard potential against the hydrogen electrode, in V": {"ωB97M-V": 2.33, "PBE0-D3(BJ)": 2.34, "r²SCAN-D4": 1.65}, "agreement": "The 3 methods agree in sign, and span 0.69, or 30% of ωB97M-V's value. They share the structures and the model of the water, whose errors aren't in that spread."}, {"model": "with no outer waters", "equation": "[NiF₄(H₂O)₂]⁻ + e⁻ ⇌ [NiF₄(H₂O)₂]²⁻", "known_error": "Against 76 potentials that were measured, or follow from measured constants, ωB97M-V's values with no outer waters were 0.47 V off on average (83% of their mean size), with a mean error of +0.43. The other methods' average misses were: PBE0-D3(BJ) 0.36, r²SCAN-D4 0.27, LC-ωPBE-D3(BJ) 0.44, CCSD(T) 0.29 (on 12). Between like-charged cases that differ only in the ion or the ligand, the 104 changes were off by 29% of their measured mean size, and 99% of the 83 of 0.2 V or more had the right sign. Within one oxidation state, the 46 changes were off by 18% of their measured mean size, and 100% of the 35 of 0.2 V or more had the right sign. The check of ωB97M-V, whose marks were 0.3 V, 50% and 85%, was missed. For the 4 with this case's charges, the mean error was +0.18. Too few have this ion or this ligand to give an error for those.", "standard potential against the hydrogen electrode, in V": {"ωB97M-V": 1.59, "PBE0-D3(BJ)": 1.35, "r²SCAN-D4": 0.7, "LC-ωPBE-D3(BJ)": 1.37}, "agreement": "The 4 methods agree in sign, and span 0.89, or 56% of ωB97M-V's value. They share the structures and the model of the water, whose errors aren't in that spread.", "in_another_continuum": {"ωB97M-V in C-PCM": 1.56}, "repeats": {"ωB97M-V": 1.594, "ωB97M-V/def2-QZVPPD": 1.492, "ωB97M-V by Psi4": 1.586}}], "free_energy's_parts_kJ_per_mol, with H₂ as the reductant": {"ωB97M-V energy in a vacuum": 1574.2, "ωB97M-V SMD solvation": -586.2, "the protons' cited hydration": -1112.5, "B3LYP-D4 nuclear motion, with spin and symmetry": -29.3, "total with no outer waters": -153.8, "ωB97M-V change to the model with outer waters": -71.1, "total with 12 outer waters": -224.9}, "species": [{"species": "[NiF₄(H₂O)₂]⁻", "spin": "doublet", "spins_tried": ["doublet", "quartet"], "ωB97M-V_⟨S²⟩": 0.764, "coordination_number": 6, "shape": "octahedral", "opposite_each_other": ["F and F", "F and F", "H₂O and H₂O"], "bonds_to_the_centre": [{"donor": "F", "B3LYP-D4_lengths_Å": [1.829, 1.83, 1.832, 1.833], "ωB97M-V_bond_orders": [0.38, 0.38, 0.38, 0.37]}, {"donor": "H₂O", "B3LYP-D4_lengths_Å": [2.158, 2.16], "ωB97M-V_bond_orders": [0.16, 0.16]}], "ωB97M-V_charges_e": {"Ni": 1.7, "F, on average": -0.72, "H₂O, on average": 0.09}, "ωB97M-V_spin_on_the_centre": 0.94, "most_positive_proton": {"on": "O", "ωB97M-V_charge_e": 0.427, "B3LYP-D4_bond_length_Å": 0.972}, "ωB97M-V_levels_eV": {"highest filled": -10.985, "lowest empty": -1.691}, "ωB97M-V_dipole_D": 4.39, "ωB97M-V_SMD_solvation_energy_kJ_per_mol": -337.0, "B3LYP-D4_zero_point_energy_kJ_per_mol": 149.0, "symmetry_number": 8, "searched": {"relaxations by the learned potential": 704, "constitutions ranked by DFT": 21, "forms that DFT began to relax": 33}, "other_forms": [{"form": "[NiF₄(H₂O)]⁻", "spin": "doublet", "shape": "square pyramidal", "donors": {"F": 4, "H₂O": 1}, "free_energy_above_it_with_no_outer_waters_kJ_per_mol": {"ωB97M-V": 14.4, "PBE0-D3(BJ)": 7.8, "r²SCAN-D4": 17.2, "LC-ωPBE-D3(BJ)": 6.4}}, {"form": "[NiF₄(H₂O)]⁻", "spin": "quartet", "shape": "trigonal bipyramidal", "donors": {"F": 4, "H₂O": 1}, "free_energy_above_it_with_no_outer_waters_kJ_per_mol": {"ωB97M-V": 20.3, "PBE0-D3(BJ)": 3.4, "r²SCAN-D4": 25.3, "LC-ωPBE-D3(BJ)": 17.6}}], "B3LYP-D4_harmonic_wavenumbers_cm⁻¹": "62 77 116 127 143 169 186 251 253 269 270 274 293 399 484 496 507 532 542 575 594 1585 1586 3742 3744 3816 3817", "B3LYP-D4_atoms_Å": "Ni 0.000 0.000 0.000; F -1.203 1.342 0.311; F 0.872 1.070 -1.206; F 1.199 -1.347 -0.324; F -0.860 -1.066 1.214; O 1.273 0.768 1.567; O -1.262 -0.765 -1.575; H 1.851 0.051 1.877; H 1.877 1.408 1.154; H -0.923 -1.642 -1.822; H -1.123 -0.218 -2.366", "its_clusters_with_outer_waters": [{"hydrogen_bonds_given_to_the_outer_waters": 4, "hydrogen_bonds_taken_from_them": 8, "ωB97M-V_charge_on_them_e": -0.1, "B3LYP-D4_bonds_to_the_centre_Å": {"F": [1.818, 1.845, 1.851, 1.852], "H₂O": [2.092, 2.114]}, "ωB97M-V_chemical_potential_less_that_with_no_outer_waters_kJ_per_mol": -40.4}], "the_first_cluster's_B3LYP-D4_atoms_Å": "Ni 0.000 0.000 0.000; F -1.152 1.446 -0.104; F 0.921 0.608 -1.486; F 1.109 -1.435 0.125; F -0.904 -0.598 1.493; O 1.273 1.111 1.271; O -1.230 -1.090 -1.296; H 2.168 0.696 1.235; H 1.391 2.052 0.971; H -1.738 -1.831 -0.863; H -1.909 -0.538 -1.760; O -1.000 -3.217 2.062; H -1.445 -3.300 2.919; H -0.879 -2.249 1.929; O -3.786 0.983 0.762; H -3.470 1.052 1.689; H -2.954 1.060 0.256; O 3.546 -0.438 0.878; H 3.765 0.001 0.025; H 2.808 -1.034 0.632; O 1.398 3.726 0.545; H 1.197 3.676 -0.420; H 0.532 3.888 0.973; O -2.238 1.124 3.143; H -1.693 0.495 2.623; H -1.879 1.998 2.893; O -2.647 -3.091 -0.187; H -3.450 -2.588 0.090; H -2.150 -3.262 0.645; O -4.805 -1.541 0.538; H -4.450 -0.616 0.590; H -5.501 -1.508 -0.135; O -1.989 2.867 -2.221; H -2.598 3.561 -1.927; H -1.686 2.424 -1.398; O -1.161 3.436 1.741; H -1.880 4.052 1.532; H -1.209 2.743 1.047; O -3.113 0.345 -2.684; H -2.839 1.288 -2.617; H -3.956 0.298 -2.208; O 3.624 0.799 -1.622; H 3.823 1.747 -1.595; H 2.643 0.747 -1.596; O 0.877 3.249 -2.145; H 0.912 2.287 -1.955; H -0.073 3.400 -2.319"}, {"species": "[NiF₄(H₂O)₂]²⁻", "spin": "triplet", "spins_tried": ["triplet", "singlet"], "ωB97M-V_⟨S²⟩": 2.003, "coordination_number": 6, "shape": "distorted octahedral", "opposite_each_other": ["F and F", "F and H₂O", "F and H₂O"], "bonds_to_the_centre": [{"donor": "F", "B3LYP-D4_lengths_Å": [1.974, 1.977, 2.044, 2.045], "ωB97M-V_bond_orders": [0.21, 0.21, 0.16, 0.16]}, {"donor": "H₂O", "B3LYP-D4_lengths_Å": [2.274, 2.283], "ωB97M-V_bond_orders": [0.1, 0.1]}], "ωB97M-V_charges_e": {"Ni": 1.44, "F, on average": -0.85, "H₂O, on average": -0.02}, "ωB97M-V_spin_on_the_centre": 1.8, "most_positive_proton": {"on": "O", "ωB97M-V_charge_e": 0.412, "B3LYP-D4_bond_length_Å": 0.97}, "ωB97M-V_levels_eV": {"highest filled": -9.8, "lowest empty": 0.978}, "ωB97M-V_dipole_D": 6.72, "ωB97M-V_SMD_solvation_energy_kJ_per_mol": -923.2, "B3LYP-D4_zero_point_energy_kJ_per_mol": 142.7, "symmetry_number": 2, "searched": {"relaxations by the learned potential": 1408, "constitutions ranked by DFT": 29, "forms that DFT began to relax": 41}, "other_forms": [{"form": "[NiF₄(H₂O)]²⁻", "spin": "triplet", "shape": "square pyramidal", "donors": {"F": 4, "H₂O": 1}, "free_energy_above_it_with_no_outer_waters_kJ_per_mol": {"ωB97M-V": 2.8, "PBE0-D3(BJ)": -0.5, "r²SCAN-D4": 8.8, "LC-ωPBE-D3(BJ)": -2.9}}, {"form": "[NiF₄]²⁻", "spin": "triplet", "shape": "tetrahedral", "donors": {"F": 4}, "free_energy_above_it_with_no_outer_waters_kJ_per_mol": {"ωB97M-V": 7.8, "PBE0-D3(BJ)": 0.6, "r²SCAN-D4": 19.9, "LC-ωPBE-D3(BJ)": -4.1}}], "B3LYP-D4_harmonic_wavenumbers_cm⁻¹": "99 106 110 123 144 159 161 177 189 209 209 343 360 365 369 379 404 429 444 762 769 1576 1578 3390 3392 3805 3808", "B3LYP-D4_atoms_Å": "Ni 0.000 0.000 0.000; F -0.871 -1.806 0.396; F 1.095 -0.627 -1.519; F 0.983 1.766 0.312; F -1.493 0.773 -1.039; O -0.827 0.943 1.897; O 1.371 -1.157 1.413; H 2.114 -1.480 0.879; H -0.178 1.615 1.572; H 0.631 -1.789 1.231; H -1.700 1.314 1.694", "its_clusters_with_outer_waters": [{"hydrogen_bonds_given_to_the_outer_waters": 4, "hydrogen_bonds_taken_from_them": 10, "ωB97M-V_charge_on_them_e": -0.53, "B3LYP-D4_bonds_to_the_centre_Å": {"F": [2.028, 2.044, 2.047, 2.067], "H₂O": [2.128, 2.13]}, "ωB97M-V_chemical_potential_less_that_with_no_outer_waters_kJ_per_mol": -118.6}], "the_first_cluster's_B3LYP-D4_atoms_Å": "Ni 0.000 0.000 0.000; F -1.051 -1.768 -0.204; F 1.195 -0.472 -1.593; F 1.054 1.731 0.270; F -1.347 0.946 -1.184; O -1.194 0.398 1.715; O 1.368 -0.948 1.330; H 2.221 -1.070 0.852; H -0.835 1.203 2.157; H 1.044 -1.856 1.535; H -2.091 0.648 1.391; O -0.002 -3.335 1.601; H -0.480 -2.858 0.874; H 0.415 -4.097 1.172; O -1.077 -3.214 -2.471; H -0.545 -2.680 -3.098; H -1.064 -2.680 -1.644; O 3.522 -0.974 -0.416; H 2.732 -0.866 -0.998; H 3.745 -0.044 -0.179; O -0.478 2.327 -3.215; H 0.495 2.176 -3.193; H -0.813 1.837 -2.416; O 3.658 1.725 0.265; H 2.662 1.752 0.285; H 3.932 1.864 1.184; O -3.660 -1.860 0.147; H -3.816 -2.272 1.010; H -2.675 -1.857 0.039; O 0.152 2.670 2.502; H 0.803 2.509 3.202; H 0.603 2.397 1.656; O 2.216 1.592 -2.976; H 1.888 0.877 -2.383; H 2.457 1.109 -3.796; O -3.510 0.935 0.285; H -3.742 -0.020 0.254; H -2.775 1.011 -0.377; O -1.266 0.440 -4.995; H -1.000 0.705 -5.888; H -0.994 1.197 -4.408; O 0.526 -1.405 -3.966; H -0.147 -0.784 -4.336; H 0.748 -1.039 -3.072; O 2.627 -0.106 -5.209; H 3.441 -0.627 -5.140; H 1.921 -0.683 -4.826"}], "run_times": ["a search by a learned potential (OrbMol-v2, with a cheap continuum), with single points and forces by B3LYP-D4 in C-PCM water in PySCF, 4 runs (11 atoms): 115 to 270 s each on 8 vCPUs (AMD EPYC).", "relaxation of the likeliest forms by B3LYP-D4 in C-PCM water, in PySCF, 9 runs (8 to 11 atoms): 148 to 1,522 s each on 8 vCPUs (AMD EPYC, Intel Xeon).", "a search by a learned potential (OrbMol-v2, with a cheap continuum and a closed-shell stand-in for the centre), with single points and forces by B3LYP-D4 in C-PCM water in PySCF, 6 runs (8 to 11 atoms): 80 to 439 s each on 8 vCPUs (AMD EPYC, Intel Xeon).", "a search by a learned potential (OrbMol-v2, with a cheap continuum), with single points by B3LYP-D4 in C-PCM water in PySCF, 3 runs (3 to 8 atoms): 18 to 78 s each on 8 vCPUs (AMD EPYC, Intel Xeon).", "relaxation of the likeliest forms by B3LYP-D4 in C-PCM water, in PySCF, 4 runs (3 to 8 atoms): 17 to 445 s each on 4 vCPUs (AMD EPYC).", "vibrations by B3LYP-D4 in C-PCM water, in PySCF, 6 runs (2 to 8 atoms): 5 to 225 s each on 4 vCPUs (AMD EPYC).", "def2-TZVPD single points in PySCF, in four functionals in SMD water, and in ωB97M-V also in C-PCM and a vacuum, 21 runs (2 to 11 atoms): 5 to 427 s each on 4 vCPUs (AMD EPYC, Intel Xeon).", "vibrations by B3LYP-D4 in C-PCM water, in PySCF, 2 runs (11 atoms): 105 to 135 s each on 16 vCPUs (AMD EPYC).", "a search of outer waters by a learned potential (OrbMol-v2, with a cheap continuum), 2 runs (47 atoms): 495 to 909 s each on 32 vCPUs (AMD EPYC, Intel Xeon).", "relaxation with outer waters by B3LYP-D4 in C-PCM water, in PySCF, 4 runs (47 atoms): 831 to 1,553 s each on 16 vCPUs (AMD EPYC).", "a search of outer waters by a learned potential (OrbMol-v2, with a cheap continuum), with a closed-shell stand-in for the centre, 2 runs (47 atoms): 775 to 1,171 s each on 32 vCPUs (AMD EPYC, Intel Xeon).", "vibrations with outer waters by B3LYP-D4 in C-PCM water, in PySCF, 4 runs (47 atoms): 1,701 to 1,855 s each on 32 vCPUs (AMD EPYC, Intel Xeon).", "def2-TZVPD single points in PySCF, in three functionals in SMD water, 2 runs (47 atoms): 1,235 to 1,582 s each on 16 vCPUs (AMD EPYC, Intel Xeon).", "relaxation by B3LYP-D4 in C-PCM water, in PySCF (2 atoms): 17 s on 4 vCPUs (AMD EPYC).", "ωB97M-V/def2-QZVPPD single point in SMD water, in PySCF, 4 runs (2 to 11 atoms): 5 to 234 s each on 4 vCPUs (AMD EPYC)."]}